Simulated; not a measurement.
{"formula": "TlBaClF4", "space_group": "C2/m", "property": "relaxed structure and formation energy", "method": {"name": "r²SCAN", "program": "our DFT code", "known_error": "On oxides and halides in our tests, it missed measured formation enthalpies by 0.07 eV per atom and volumes by 1% on average. Its competing phases and elements may have used any of our builds. Put on one zero, their energies agreed within 0.13 meV per atom in nine of ten, but about one magnetic run in fifty ended in another state."}, "notes": ["DFT took every step of the relaxation. No distortion of lower symmetry was looked for, except any that an order of spins or orbitals brings, so the crystal may be unstable against one.", "The values with spin–orbit coupling rest on a further run, with no atom moved. All the others leave it out. In our tests on six compounds, our DFT code and VASP differed by 0.01 eV per atom on average in the coupling's effect on the formation energy.", "The hull is built from a list of measured and predicted phases of these elements, in the same method. Most of those were relaxed by a learned potential and then loosely by DFT, which in a few left the potential's cell as it was.", "Without spin–orbit coupling, which lowers free atoms of Tl, Pb, Bi and Po, the cohesive energy is too high.", "A label such as F1 counts that element's sites, in the structure's order.", "The formation energy is relative to hcp Tl, bcc Ba, Cl₂ molecules and F₂ molecules.", "Our list of phases has no other structure of this formula, so none was compared.", "The gap of a halide in r²SCAN is typically 25 to 35% too narrow, by our tests."], "values": {"formation_energy_eV_per_atom": -2.658, "energy_above_hull_meV_per_atom": 116, "cohesive_energy_eV_per_atom": 3.93, "band_gap_eV": 3.48, "gap_is_direct": true, "least_direct_gap_eV": 3.48, "density_g_per_cm3": 4.37, "volume_Å3_per_atom": 24.61, "magnetic_order": "none", "formation_energy_with_spin_orbit_eV_per_atom": -2.644, "band_gap_with_spin_orbit_eV": 3.48, "least_direct_gap_with_spin_orbit_eV": 3.48, "dimensions_of_bonding": 3, "is_polar": false, "nearest_neighbours_Å": {"Tl–F": 2.13, "Tl–Cl": 2.4, "Ba–F": 2.52}, "neighbours": {"Tl": "4 F (2 at 2.13, 1 at 2.15 and 1 at 2.21 Å) and 1 Cl at 2.40 Å", "Ba": "6 F at 2.52 to 2.67 Å", "Cl": "1 Tl at 2.40 Å", "F1": "1 Tl at 2.21 Å and 2 Ba at 2.66 Å", "F2": "1 Tl at 2.15 Å and 2 Ba at 2.63 and 2.67 Å", "F3": "1 Tl at 2.13 Å and 1 Ba at 2.52 Å"}, "lowest_mixture_of_other_formulas": [{"formula": "TlBa2F7", "space_group": "P2_1/c", "share_of_atoms": 0.635, "formation_energy_eV_per_atom": -3.375, "structure_is_from": "the Materials Project"}, {"formula": "TlCl3", "space_group": "C2/m", "share_of_atoms": 0.191, "formation_energy_eV_per_atom": -0.877, "structure_is_from": "the Materials Project"}, {"formula": "Tl2BaF8", "space_group": "C2/m", "share_of_atoms": 0.175, "formation_energy_eV_per_atom": -2.66, "structure_is_by_analogy": true}], "energy_above_that_mixture_meV_per_atom": 116}, "structure": {"cell": {"a": 11.786, "b": 7.747, "c": 7.934, "beta": 108.01}, "sites": [["Tl", "4i", 0.2382, 0, 0.1431], ["Ba", "4i", 0.4012, 0, 0.7067], ["Cl", "4i", 0.1053, 0, 0.8446], ["F", "4i", 0.3906, 0, 0.0362], ["F", "4i", 0.3947, 0, 0.3721], ["F", "8j", 0.1867, 0.206, 0.2815]], "relaxed_in": "r²SCAN", "before_relaxation": {"source": "a calculated one from the Alexandria database", "space_group": "C2/m", "cell": {"a": 12.031, "b": 7.77, "c": 8.005, "beta": 110.85}, "sites": [["Tl", "4i", 0.2354, 0, 0.137], ["Ba", "4i", 0.4003, 0, 0.703], ["Cl", "4i", 0.093, 0, 0.8366], ["F", "4i", 0.3861, 0, 0.0302], ["F", "4i", 0.3976, 0, 0.3696], ["F", "8j", 0.1902, 0.2063, 0.2836]]}}, "notes_on_the_results": {"notes": ["Through its 1 Cl and 4 F, Tl shares an edge with 1 Ba, and corners with 4 Ba. Through its 6 F, Ba shares edges with 1 Tl and 2 Ba, and corners with 4 Tl.", "No moments survive from a start with parallel spins.", "The band gap is direct, at Γ."]}, "run_times": {"relaxation_and_ground_state": ["The learned potential PET-MAD, first guess at the structure, which DFT may not use (14 atoms): 13 s on 4 vCPUs (AMD EPYC).", "Our DFT code, r²SCAN single point, 3 runs (14 atoms): from 5 s (18 k-points) to 11 s (30 k-points, spin-polarised) on 4 vCPUs (AMD EPYC), summing to 24 s.", "Our DFT code, r²SCAN single point, 2 runs (14 atoms, 135 k-points): 4 to 5 s each on 16 vCPUs (AMD EPYC).", "Our DFT code, r²SCAN relaxation (14 atoms, 30 k-points, 7 steps): 6 s on 16 vCPUs (AMD EPYC).", "Our DFT code, r²SCAN relaxation, 2 runs (14 atoms, 24 k-points, 6 steps): 8 to 11 s each on 4 vCPUs (AMD EPYC).", "Our DFT code, r²SCAN single point with band energies (14 atoms, 24 k-points, bands at 75 k-points): 9 s on 16 vCPUs (AMD EPYC).", "Our DFT code, r²SCAN single point with band energies (14 atoms, 24 k-points, bands at 13 k-points): 7 s on 4 vCPUs (AMD EPYC).", "Our DFT code, r²SCAN+SOC single point with band energies (14 atoms, 18 k-points, bands at 10 k-points): 7 s on 16 vCPUs (AMD EPYC).", "Together these used 12 vCPU-minutes."]}}